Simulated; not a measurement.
{"material": "amorphous SiO₂/largely crystalline HfO₂ with an oxide layer of 50% Ca and 50% Ga", "family": "dipole layers between amorphous silica and largely crystalline hafnia", "design": {"dopant": "Ca", "codopant": "Ga", "share": 50}, "added_cations_1e14_per_cm2": {"Ca": 3.63, "Ga": 3.63}, "method": "Learned potentials made this structure. NEP89 quenched the two films, and PET-MAD relaxed them, and then, with every mass set to 25 u, melted the middle of the stack at 5000 K, held it at 3200 K for 4.5 ps, cooled it to 1400 K in 9 ps and then to 100 K, and relaxed it. r²SCAN at 500 eV (PAW, Γ point, dipole correction) then relaxed it for up to 12 steps, towards 0.12 eV/Å. Atoms tagged 0 stayed where the potentials put them, and those tagged 2 moved as one body. The undoped stacks' and crystalline oxides' values were calculated beforehand in the DFT code, with the same PAW files. A threshold shift is the vacuum step of a blank, which is the same stack with a layer of HfO₂, less this stack's.", "check_against_measurements": "This method missed its check: for six elements, differences between mean shifts were 0.32 V off, where 0.25 was allowed and predicting no change gives 0.44. That supports a large change's direction, and not its size. The other quantities are unchecked. No measured shift was compared for Ca. No measured shift was compared for Ga.", "limits": "There is no silicon channel, gate metal or fixed charge, and the layer was put at the interface by hand. The potentials have no explicit long-range electrostatics. PET-MAD's energies favour large dipoles more than r²SCAN's do, so it probably exaggerates differences between layers. The slab's free faces can set its gap. The melt's height is fixed by an assumed volume for each oxide, which the added thickness mostly repeats.", "note": "This is one small glass. Its step scatters from glass to glass by 0.6 to 1.2 V, depending on the layer, so only the mean of many is a prediction. A state's shares are as the DFT code divides it among the atoms, and another division would give other shares.", "zero_of_the_shifts": "The blank only adds HfO₂ to HfO₂, which should shift nothing, yet its vacuum step lies 0.26 ± 0.05 V from that of the stack with no layer, for an unknown cause. So the zero of these shifts is unsure by about that much, and those from the blank were mostly more negative than the measured ones.", "threshold_shift_of_all_cells_V": {"mean": -0.454, "standard_error": 0.081, "cells": 127, "mean_from_the_stack_with_no_layer": -0.193}, "r2SCAN": {"vacuum_step_hafnia_less_silica_eV": -1.197, "slab_gap_eV": 3.806, "highest_filled_state_shares": {"Si": 0.03, "O": 0.94, "Hf": 0.01, "Ga": 0.0, "Ca": 0.01}, "lowest_empty_state_shares": {"Si": 0.0, "O": 0.4, "Hf": 0.59, "Ga": 0.0, "Ca": 0.0}, "threshold_shift_V": -0.176, "largest_force_left_eV_per_angstrom": 0.109, "dopants": {"Ca": {"effective_coordination_number": 5.01, "oxygen_bond_angstrom": 2.371, "share_of_its_oxygens_on_Si": 0.52, "share_of_its_oxygens_on_Hf": 0.67}, "Ga": {"effective_coordination_number": 3.82, "oxygen_bond_angstrom": 1.828, "share_of_its_oxygens_on_Si": 0.56, "share_of_its_oxygens_on_Hf": 0.44}}, "Si_O_Si_bridges": 40, "oxygens_on_one_Si": 16, "O_O_bonds": 0}, "structure_from_the_learned_potentials": {"cell_angstrom": [10.5, 10.5, 29.0], "elements": "Si Si Si O Si O Si O O O O Si Si Si Si O O Si O Si Si O O Si O Si O O Si O O Si O Si O Si Si O Si Si Si O O O O O O O O Si O O O O Si O O O O O O O O O O O O O O O O O O Hf Hf O O O O O O O O O Hf O O O O O O O O Hf O O O Hf O Hf O O Hf O Hf Hf Hf O O O Hf O O Hf Hf O O Hf O O Hf Hf O O O Hf Hf O O Hf Hf O Hf O O O O Hf Hf O O Hf O O Ga O Ga O O Ca Ga O Ga O O O O O Ca Ca O Ca", "tags": "101111000111011101011101101001101000010001110000010101001001000001010111211112112111222122212111221211221122222222112222112121111211212112121221111111111111111111", "positions_angstrom": [[0.484, 5.851, 14.589], [4.583, 10.281, 6.403], [4.454, 5.941, 10.754], [0.582, 1.091, 11.485], [7.116, 8.081, 14.675], [8.41, 4.332, 10.266], [7.96, 3.932, 8.789], [3.571, 0.845, 5.645], [2.392, 4.998, 7.907], [4.457, 0.182, 14.136], [5.734, 6.718, 9.981], [9.689, 7.962, 12.783], [2.43, 1.911, 6.162], [1.584, 10.457, 10.872], [5.18, 2.846, 10.76], [2.776, 0.656, 9.993], [4.439, 0.126, 8.006], [5.205, 1.158, 13.1], [9.932, 1.533, 7.661], [8.013, 3.826, 11.738], [10.15, 1.674, 12.708], [4.625, 6.502, 12.191], [4.771, 2.489, 9.184], [1.93, 9.067, 13.537], [4.779, 4.378, 10.793], [3.667, 1.329, 8.808], [3.135, 6.318, 9.982], [2.744, 3.464, 5.734], [8.448, 7.494, 6.96], [2.063, 9.834, 14.986], [0.291, 9.013, 13.275], [3.612, 7.319, 6.69], [10.184, 6.525, 13.307], [7.721, 10.218, 6.222], [0.664, 5.128, 6.041], [2.115, 6.365, 8.739], [6.062, 6.389, 8.429], [9.322, 3.02, 12.229], [2.249, 4.91, 6.282], [8.604, 1.15, 8.515], [9.87, 1.815, 6.058], [6.257, 0.16, 12.34], [0.725, 9.325, 9.953], [9.412, 7.859, 11.114], [9.361, 3.34, 5.72], [0.924, 1.578, 5.593], [7.606, 2.42, 8.33], [9.434, 7.773, 8.238], [8.337, 8.736, 5.919], [10.302, 7.972, 9.672], [4.711, 6.505, 7.568], [6.808, 2.644, 11.202], [7.852, 10.403, 7.834], [8.86, 0.705, 13.018], [9.651, 4.77, 6.464], [9.295, 4.494, 8.036], [0.727, 6.646, 9.514], [6.132, 10.405, 5.876], [3.072, 6.178, 5.634], [7.37, 4.932, 12.615], [4.128, 8.732, 6.104], [7.008, 7.414, 7.654], [8.808, 6.131, 6.129], [6.715, 4.896, 8.418], [2.352, 7.602, 7.7], [7.006, 9.097, 15.937], [8.712, 0.802, 5.478], [1.601, 4.778, 14.112], [2.51, 1.845, 7.789], [8.712, 0.761, 10.069], [8.196, 8.425, 13.372], [5.937, 2.31, 14.048], [8.633, 1.651, 23.448], [3.217, 6.936, 19.406], [8.65, 10.208, 19.318], [6.986, 6.755, 17.612], [4.217, 3.802, 17.603], [8.602, 3.402, 21.494], [0.958, 6.848, 15.769], [0.488, 1.907, 14.037], [0.948, 8.637, 23.522], [2.058, 0.424, 17.499], [6.912, 0.149, 18.273], [9.782, 5.155, 19.897], [4.757, 5.139, 21.978], [8.636, 8.643, 23.458], [8.6, 10.39, 21.502], [6.611, 3.064, 18.869], [5.877, 3.393, 21.682], [3.387, 1.644, 23.46], [8.605, 6.901, 21.493], [9.799, 0.033, 17.665], [0.632, 6.896, 21.693], [3.149, 3.514, 19.326], [9.466, 1.632, 19.779], [1.692, 2.161, 19.4], [3.388, 8.634, 23.448], [7.346, 6.892, 23.075], [2.378, 9.782, 12.129], [10.013, 5.147, 21.98], [6.637, 4.294, 16.494], [7.282, 5.286, 19.595], [7.341, 3.397, 23.074], [3.353, 6.873, 21.5], [8.564, 6.879, 19.344], [0.37, 1.786, 17.963], [10.013, 8.642, 21.991], [3.347, 10.396, 21.504], [3.348, 3.384, 21.495], [3.386, 5.13, 23.454], [10.013, 1.645, 21.987], [0.946, 1.645, 23.517], [0.943, 5.145, 23.512], [7.344, 10.394, 23.082], [5.77, 5.127, 18.245], [4.336, 9.837, 17.471], [0.625, 3.395, 21.696], [2.097, 10.391, 23.092], [6.197, 8.64, 23.506], [0.626, 10.392, 21.708], [8.466, 3.568, 19.462], [3.491, 0.505, 15.872], [6.192, 5.144, 23.504], [7.314, 8.535, 19.416], [8.633, 5.151, 23.445], [8.288, 5.473, 16.344], [5.966, 8.573, 17.943], [5.696, 7.883, 13.977], [3.226, 2.402, 15.128], [2.096, 6.887, 23.085], [3.168, 10.221, 19.147], [2.073, 8.493, 18.897], [4.756, 1.644, 21.984], [9.409, 3.385, 17.745], [6.194, 1.65, 23.507], [4.365, 1.523, 19.579], [4.55, 8.73, 19.804], [4.764, 8.638, 21.982], [4.933, 3.508, 15.521], [5.872, 10.394, 21.698], [9.48, 6.572, 17.602], [2.097, 3.391, 23.083], [5.878, 6.889, 21.684], [2.137, 5.257, 19.085], [5.755, 1.583, 18.3], [4.536, 5.098, 19.913], [1.512, 3.138, 14.878], [4.418, 1.966, 11.886], [4.561, 6.892, 17.942], [0.646, 5.105, 17.46], [4.174, 6.766, 13.944], [1.226, 3.031, 16.694], [7.731, 0.818, 11.572], [2.629, 7.646, 13.688], [9.79, 8.603, 19.846], [7.729, 6.646, 14.983], [5.331, 1.568, 16.502], [4.427, 5.25, 14.874], [7.233, 0.807, 15.381], [6.864, 6.948, 12.055], [9.87, 4.87, 15.344], [0.802, 8.816, 16.891]]}, "structure_after_r2SCAN": {"cell_angstrom": [10.5, 10.5, 29.0], "elements": "Si Si Si O Si O Si O O O O Si Si Si Si O O Si O Si Si O O Si O Si O O Si O O Si O Si O Si Si O Si Si Si O O O O O O O O Si O O O O Si O O O O O O O O O O O O O O O O O O Hf Hf O O O O O O O O O Hf O O O O O O O O Hf O O O Hf O Hf O O Hf O Hf Hf Hf O O O Hf O O Hf Hf O O Hf O O Hf Hf O O O Hf Hf O O Hf Hf O Hf O O O O Hf Hf O O Hf O O Ga O Ga O O Ca Ga O Ga O O O O O Ca Ca O Ca", "tags": "101111000111011101011101101001101000010001110000010101001001000001010111211112112111222122212111221211221122222222112222112121111211212112121221111111111111111111", "positions_angstrom": [[0.604, 5.758, 14.348], [4.583, 10.281, 6.403], [4.466, 5.915, 10.742], [0.584, 1.029, 11.488], [7.235, 8.027, 14.568], [8.376, 4.357, 10.275], [7.96, 3.932, 8.789], [3.571, 0.845, 5.645], [2.392, 4.998, 7.907], [4.517, -0.0, 13.96], [5.744, 6.696, 9.975], [9.731, 7.93, 12.678], [2.43, 1.911, 6.162], [1.589, 10.431, 10.829], [5.197, 2.816, 10.753], [2.765, 0.67, 9.978], [4.439, 0.126, 8.006], [5.287, 0.988, 12.961], [9.932, 1.533, 7.661], [8.006, 3.755, 11.725], [10.156, 1.628, 12.698], [4.686, 6.504, 12.157], [4.771, 2.489, 9.184], [1.982, 8.99, 13.431], [4.803, 4.353, 10.82], [3.667, 1.329, 8.808], [3.144, 6.296, 9.977], [2.744, 3.464, 5.734], [8.448, 7.494, 6.96], [2.118, 9.754, 14.868], [0.333, 8.958, 13.209], [3.612, 7.319, 6.69], [10.257, 6.474, 13.116], [7.721, 10.218, 6.222], [0.664, 5.128, 6.041], [2.115, 6.365, 8.739], [6.062, 6.389, 8.429], [9.338, 2.955, 12.163], [2.249, 4.91, 6.282], [8.604, 1.15, 8.515], [9.87, 1.815, 6.058], [6.258, 0.01, 12.077], [0.74, 9.322, 9.892], [9.415, 7.864, 11.034], [9.361, 3.34, 5.72], [0.924, 1.578, 5.593], [7.606, 2.42, 8.33], [9.434, 7.773, 8.238], [8.337, 8.736, 5.919], [10.317, 7.973, 9.63], [4.711, 6.505, 7.568], [6.829, 2.598, 11.151], [7.852, 10.403, 7.834], [8.851, 0.68, 13.038], [9.651, 4.77, 6.464], [9.295, 4.494, 8.036], [0.728, 6.636, 9.504], [6.132, 10.405, 5.876], [3.072, 6.178, 5.634], [7.368, 4.811, 12.672], [4.128, 8.732, 6.104], [7.008, 7.414, 7.654], [8.808, 6.131, 6.129], [6.715, 4.896, 8.418], [2.352, 7.602, 7.7], [7.177, 9.058, 15.812], [8.712, 0.802, 5.478], [1.711, 4.694, 13.822], [2.51, 1.845, 7.789], [8.77, 0.751, 10.051], [8.239, 8.421, 13.242], [6.103, 2.091, 13.888], [8.76, 1.566, 23.162], [3.353, 6.829, 19.127], [8.774, 10.135, 19.044], [7.11, 6.668, 17.347], [4.368, 3.69, 17.341], [8.73, 3.317, 21.208], [1.09, 6.725, 15.546], [0.493, 1.879, 14.025], [1.076, 8.552, 23.236], [2.171, 0.348, 17.312], [7.026, 0.084, 18.056], [9.921, 5.07, 19.599], [4.884, 5.054, 21.692], [8.764, 8.559, 23.172], [8.727, 10.306, 21.216], [6.753, 2.974, 18.601], [6.004, 3.308, 21.396], [3.514, 1.559, 23.174], [8.733, 6.816, 21.206], [9.881, -0.007, 17.36], [0.76, 6.811, 21.406], [3.261, 3.42, 19.047], [9.608, 1.552, 19.497], [1.785, 2.105, 19.18], [3.516, 8.55, 23.162], [7.474, 6.808, 22.788], [2.412, 9.718, 12.035], [10.14, 5.063, 21.693], [6.779, 4.194, 16.213], [7.426, 5.196, 19.297], [7.469, 3.312, 22.788], [3.481, 6.788, 21.214], [8.691, 6.802, 19.063], [0.514, 1.717, 17.71], [10.14, 8.558, 21.705], [3.475, 10.311, 21.217], [3.476, 3.299, 21.208], [3.514, 5.046, 23.168], [10.141, 1.56, 21.7], [1.073, 1.56, 23.23], [1.071, 5.06, 23.226], [7.472, 10.31, 22.796], [5.901, 5.041, 17.965], [4.45, 9.739, 17.239], [0.752, 3.31, 21.41], [2.225, 10.306, 22.805], [6.325, 8.556, 23.22], [0.754, 10.307, 21.422], [8.604, 3.481, 19.18], [3.598, 0.412, 15.679], [6.319, 5.059, 23.217], [7.452, 8.454, 19.157], [8.761, 5.067, 23.159], [8.435, 5.359, 16.098], [6.083, 8.48, 17.712], [5.771, 7.767, 14.007], [3.354, 2.295, 14.866], [2.224, 6.802, 22.799], [3.29, 10.105, 18.908], [2.208, 8.388, 18.646], [4.884, 1.56, 21.698], [9.524, 3.298, 17.44], [6.322, 1.565, 23.221], [4.478, 1.44, 19.337], [4.692, 8.622, 19.54], [4.892, 8.554, 21.695], [5.068, 3.387, 15.292], [5.999, 10.309, 21.411], [9.612, 6.524, 17.325], [2.224, 3.306, 22.797], [6.006, 6.804, 21.397], [2.274, 5.166, 18.825], [5.861, 1.504, 18.077], [4.674, 5.008, 19.628], [1.668, 3.096, 14.69], [4.448, 1.901, 11.854], [4.686, 6.799, 17.659], [0.767, 5.046, 17.241], [4.212, 6.692, 13.901], [1.458, 3.005, 16.53], [7.781, 0.748, 11.538], [2.681, 7.571, 13.552], [9.928, 8.533, 19.542], [7.947, 6.624, 14.797], [5.434, 1.468, 16.293], [4.474, 5.135, 14.746], [7.51, 0.785, 15.326], [6.918, 6.838, 12.024], [10.008, 4.754, 15.092], [0.853, 8.686, 16.7]]}, "run_times": ["melt and quench of 2 cells with the learned potential PET-MAD, 64 runs (162 atoms): 1,924 to 5,153 s each on 4 vCPUs (AMD EPYC, Intel Xeon).", "r²SCAN relaxation, 127 runs (162 atoms): 104 to 951 s each on 16 vCPUs (AMD EPYC, Intel Xeon).", "HSE06 single point, 4 runs (162 atoms): 453 to 1,264 s each on 16 vCPUs (AMD EPYC, Intel Xeon)."]}